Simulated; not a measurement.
{"material": "amorphous W₅₉Y₄₁", "family": "amorphous metals", "design": {"base": "W", "second": "Y", "second_percent": 41, "third": null, "third_percent": 0, "fourth": null, "fourth_percent": 0}, "nominal_atomic_percent": {"W": 59.0, "Y": 41.0}, "method": "The learned potential PET-MAD-S 1.6 cooled 6 melts of about 100 atoms (starting temperature 2500 to 2800 K) at 20 to 22 K/ps, with its pressure corrected to DFT's, to 45% of their starting temperature, and then to 300 K in a few ps. r²SCAN then relaxed each glass's atoms and volume at 0 K. So fast a quench leaves more disorder than a real glass has, and the composition may really crystallise or unmix. VASP then calculated the cells in r²SCAN at one k-point, without spin. A cell counts as relaxed if no force is over 0.15 eV/Å. For the moduli, our DFT code relaxed the atoms of each cell further, to a tolerance of 0.01 eV/Å, in r²SCAN at one k-point, at VASP's volume and with spin treated as in VASP. In the cells that gave moduli, no atom moved by more than 0.13 Å. Our DFT code then relaxed the atoms again under each of six strains, at ±1%. A cell gives no moduli if an atom then moves by over 0.15 Å. The cells that stay elastic may be stiffer than the others. A standard error from two or three cells can be far too small. One k-point is coarse for a metal, so a finer mesh could move the moduli either way. The moduli are Voigt's averages, an upper bound. Neighbours are counted within the mean of their solid-angle shells, and their means are over the atoms. The mean bond length averages each kind of bond's median. The formation energy is from the elements' crystals and molecules, whose runs had their own cutoff and k-meshes, with no correction.", "check_against_measurements": {"summary": "Against measurements on amorphous metals, this method's mean error, and its root-mean-square error in a change, were: density 3% high and 9% (31 cases); Young's modulus 9% low and 17% (58 cases, and 2 with no value). Over amorphous materials of all sorts, they were 1% high and 2% for 50 bond lengths, and 1% high and 13% for 53 coordination numbers. No formation energy or thermal conductivity was compared. Magnetisations were compared almost only for alloys rich in Fe, Co and Ni. The spins start parallel, so a dilute alloy can keep a moment here and really be no ferromagnet, as Co₄₅Y₅₅ did, with 0.12 T. Moduli for which DFT relaxed the atoms under strain, as here, weren't compared with measurements. In those that were, a learned potential proposed how the atoms shift, which relaxes them less fully, and so gives stiffer values. So this record's method is probably further below measured moduli, on average, than that comparison shows.", "properties": {"density": {"bar": "missed, with an error in a change of 9%, against a bar of 5.5% and 80% for predicting no change", "least_change_taken_as_resolved": "10%"}, "Young's modulus": {"bar": "unchecked", "least_change_taken_as_resolved": "22%"}}}, "caution": "Some of these results are doubtful; see the notes after them.", "density_g_per_cm3": {"mean": 10.613, "standard_error": 0.052, "cells": 6}, "youngs_modulus_gpa": {"mean": 71.024, "standard_error": 3.005, "cells": 3}, "mean_coordination": {"mean": 12.307, "standard_error": 0.035, "cells": 6}, "mean_bond_length_angstrom": {"mean": 3.155, "standard_error": 0.006, "cells": 6}, "formation_energy_ev_per_atom": {"mean": 0.415, "standard_error": 0.004, "cells": 6}, "reuss_lower_bound_on_youngs_modulus_gpa": 68.964, "neighbours": {"W": {"W": {"number": 7.412, "median_distance_angstrom": 2.793}, "Y": {"number": 4.345, "median_distance_angstrom": 3.242}}, "Y": {"W": {"number": 6.252, "median_distance_angstrom": 3.242}, "Y": {"number": 6.846, "median_distance_angstrom": 3.563}}}, "notes_on_the_results": {"known_limit": "A later test found that the cells of amorphous W₅₉Y₄₁ have partly unmixed. On average, W is 74% of the atoms in a cell's richer half and 40% in the other, where a random mix would give about 67% and 51%. The means over the cells may therefore depend on their size, and needn't be a uniform film's.", "remarks": ["Cell 3 gave no elastic constants. An atom moved by over 0.15 Å under a strain of 1%, which doesn't count as elastic.", "Cell 4 gave no elastic constants. An atom moved by over 0.15 Å under a strain of 1%, which doesn't count as elastic.", "Cell 6 gave no elastic constants. An atom moved by over 0.15 Å under a strain of 1%, which doesn't count as elastic."]}, "run_times": ["tight r²SCAN relaxation in our DFT code, 6 runs (98 to 102 atoms): 35 to 83 s each on 16 vCPUs (AMD EPYC, Intel Xeon).", "r²SCAN relaxations in our DFT code at a strain of each sign, 22 runs (98 to 102 atoms): 63 to 295 s each on 16 vCPUs (AMD EPYC, Intel Xeon)."]}